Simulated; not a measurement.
{"formula": "C12H14CaN2O8", "space_group": "C2/m", "property": "spin–orbit splittings at the band edges", "method": {"name": "r²SCAN with spin–orbit coupling", "program": "dft", "known_error": "In our tests on 11 semiconductors with no atom heavier than tellurium, r²SCAN's split-off energies were typically 5% under the measured ones (in Carrier and Wei, arXiv:cond-mat/0403409), while its gaps are usually too narrow, and its spin splittings have had only one test against measurement (Sakano et al., arXiv:1205.3005)."}, "notes": ["The bands, and so the gap, were made self-consistent with spin–orbit coupling, with no atom moved.", "The crystal has an inversion, which with time reversal keeps every level twofold, so no band's spins are split.", "Coordinates of k are in the reciprocal axes of the conventional cell.", "The remaining notes are on the crystal's structure and ground state.", "The gap in r²SCAN+rVV10 is typically 20 to 30% too narrow, by our tests."], "values": {"r²SCAN_gap_without_the_coupling_eV": 3.16, "r²SCAN_gap_with_the_coupling_eV": 3.17, "valence_top_at": "zone-boundary point k = (0, 1, 0)", "conduction_bottom_at": "zone-boundary point k = (0.5, 0.5, −0.5)", "valence_spin_splitting_meV": 0, "valence_spin_splitting_coefficient_α_eV_Å": 0, "conduction_spin_splitting_meV": 0, "conduction_spin_splitting_coefficient_α_eV_Å": 0}, "structure": {"cell": {"a": 6.513, "b": 25.688, "c": 8.645, "beta": 105.22}, "sites": [["Ca", "4g", 0, 0.2043, 0], ["C", "4i", 0.1556, 0, 0.2659], ["C", "4i", 0.289, 0, 0.5977], ["C", "8j", 0.172, 0.312, 0.3678], ["C", "8j", 0.1885, 0.047, 0.3481], ["C", "8j", 0.187, 0.2017, 0.7421], ["C", "8j", 0.1926, 0.4051, 0.3851], ["C", "8j", 0.244, 0.4529, 0.4844], ["O", "8j", 0.0193, 0.1763, 0.7334], ["O", "8j", 0.1085, 0.4081, 0.238], ["O", "8j", 0.2533, 0.1332, 0.0335], ["O", "8j", 0.2522, 0.2619, 0.1586], ["N", "8j", 0.231, 0.3589, 0.4588], ["H", "4i", 0.107, 0, 0.1361], ["H", "4i", 0.3443, 0, 0.727], ["H", "8j", 0.0084, 0.3142, 0.2932], ["H", "8j", 0.1223, 0.3792, 0.885], ["H", "8j", 0.1634, 0.0829, 0.2798], ["H", "8j", 0.1769, 0.2799, 0.4512], ["H", "8j", 0.1664, 0.1449, 0.4299], ["H", "8j", 0.231, 0.3821, 0.0655]], "relaxed_in": "r²SCAN+rVV10", "starting_structure": "a measured one from the Crystallography Open Database"}, "ground_state": {"method": "r²SCAN+rVV10", "program": "dft", "energy_above_hull_meV_per_atom": 130, "magnetic_order": "none"}, "notes_on_the_results": {"notes": ["Without the coupling, neither edge is a threefold level that lies clear of the other bands, so no split-off energy is given."]}, "run_times": {"this_property": ["r²SCAN single point, 2 runs (74 atoms): 9 s (15 k-points) and 27 s (60 k-points) on 16 vCPUs (AMD EPYC).", "r²SCAN single point with band energies, 2 runs (74 atoms, 15 k-points): 21 s (bands at 28 k-points) and 25 s (bands at 47 k-points) on 16 vCPUs (AMD EPYC).", "r²SCAN+SOC single point with band energies (74 atoms, 15 k-points, with a search for the band edges over many further k-points): 45 s on 16 vCPUs (AMD EPYC).", "Together these used 34 vCPU-minutes."]}}